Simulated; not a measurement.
{"formula": "ScCrRh4Ga2", "space_group": "P4/mmm", "property": "Bader charges", "method": {"name": "r²SCAN, with Bader's analysis of the density", "program": "our DFT code", "known_error": "In our tests on over 100 crystals, our DFT code's and VASP's mean charges of an element differed by 0.01 e in the median, and by about 0.3 e at most, in perchlorates, where our DFT code's match a calculation with all the electrons."}, "notes": ["Sites are numbered by element in the order of the structure's list, and are given only where an element's atoms differ by 0.05 e or more.", "A Bader charge is not an oxidation state: in a salt it's usually smaller, and in an alloy it also counts how the atoms share the space.", "Our own script averages the atoms' charges, and gives any maximum of the density on a bond between two like atoms of a non-metal or metalloid to those atoms.", "Electrons between the atoms, as in an electride, count as an atom's unless the density has a maximum there.", "The remaining notes are on the crystal's structure and ground state.", "r²SCAN can give a metal moments that are too large, or that the real one lacks, and can choose the wrong order."], "values": {"mean_charges_e": {"Sc": 1.57, "Cr": 0.97, "Rh": -0.84, "Ga": 0.41}, "charges_of_unlike_sites_e": {"Ga1": 0.49, "Ga2": 0.34}, "mean_basin_volumes_Å3": {"Sc": 9.2, "Cr": 9.9, "Rh": 17.6, "Ga": 12.1}}, "structure": {"cell": {"a": 4.318, "c": 6.088}, "sites": [["Sc", "1a", 0, 0, 0], ["Cr", "1d", 0.5, 0.5, 0.5], ["Rh", "4i", 0, 0.5, 0.2595], ["Ga", "1b", 0, 0, 0.5], ["Ga", "1c", 0.5, 0.5, 0]], "relaxed_in": "r²SCAN", "starting_structure": "a calculated one from the Open Quantum Materials Database"}, "ground_state": {"method": "r²SCAN", "program": "our DFT code", "energy_above_hull_meV_per_atom": 0, "magnetic_order": "antiferromagnetic"}, "run_times": {"this_property": ["Our DFT code, r²SCAN single point with Bader charges (16 atoms, 384 k-points, spin-polarised): 33 s on 16 vCPUs (AMD EPYC)."]}}